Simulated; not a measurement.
{"formula": "BiGeTe3", "space_group": "P2_1/m", "property": "relaxed structure and formation energy", "method": {"name": "r²SCAN+rVV10", "program": "dft", "known_error": "On layered crystals in our tests, it missed measured formation enthalpies by 0.08 eV per atom and volumes by 1.9% on average. Its competing phases and elements may have used one too. Put on one zero, their energies agreed within 0.13 meV per atom in nine of ten, but about one magnetic run in fifty ended in another state."}, "notes": ["The values with spin–orbit coupling rest on a further run, with no atom moved. All the others leave it out. In our tests on four compounds of Pb, formation energies lay 0.12 eV per atom below measured enthalpies on average without the coupling, and 0.03 below with it.", "The hull is built from a list of measured and predicted phases of these elements, in the same method. Most of those were relaxed by a learned potential and then loosely by DFT, which in a few left the potential's cell as it was.", "Without spin–orbit coupling, which lowers free atoms of Tl, Pb, Bi and Po, the cohesive energy is too high.", "The states at the Fermi level are averaged over about 0.1 eV.", "A label such as Te1 counts that element's sites, in the structure's order.", "The formation energy is relative to rhombohedral Bi, diamond Ge and trigonal Te."], "caution": "Some of these results are doubtful; see the notes after them.", "structure": {"cell": {"a": 7.369, "b": 4.069, "c": 10.557, "beta": 86.23}, "sites": [["Bi", "2e", 0.0712, 0.25, 0.1748], ["Ge", "2e", 0.4111, 0.25, 0.7813], ["Te", "2e", 0.1155, 0.25, 0.6409], ["Te", "2e", 0.4034, 0.25, 0.3493], ["Te", "2e", 0.7285, 0.25, 1.0155]], "relaxed_in": "r²SCAN+rVV10", "before_relaxation": {"source": "a calculated one from the Alexandria database", "space_group": "P2_1/m", "cell": {"a": 7.052, "b": 4.302, "c": 12.09, "beta": 95.26}, "sites": [["Bi", "2e", 0.038, 0.25, 0.1614], ["Ge", "2e", 0.502, 0.25, 0.7446], ["Te", "2e", 0.1279, 0.25, 0.6816], ["Te", "2e", 0.3504, 0.25, 0.3644], ["Te", "2e", 0.7163, 0.25, 0.9516]]}}, "values": {"formation_energy_eV_per_atom": -0.105, "energy_above_hull_meV_per_atom": 84, "cohesive_energy_eV_per_atom": 2.93, "band_gap_eV": 0.0, "states_at_fermi_level_per_eV_per_atom": 0.32, "unenhanced_sommerfeld_coefficient_mJ_per_K2_per_mol_of_atoms": 0.75, "density_g_per_cm3": 6.98, "volume_Å3_per_atom": 31.59, "magnetic_order": "none", "formation_energy_with_spin_orbit_eV_per_atom": -0.067, "band_gap_with_spin_orbit_eV": 0.0, "states_at_fermi_level_with_spin_orbit_per_eV_per_atom": 0.35, "dimensions_of_bonding": 2, "is_polar": false, "nearest_neighbours_Å": {"Ge–Te": 2.71, "Bi–Te": 3.08}, "neighbours": {"Bi": "6 Te (2 at 3.08, 1 at 3.12 and 3 at 3.16 Å) [BiTe₆ octahedron, angles 80 to 98°]", "Ge": "6 Te (5 at 2.71 to 3.08 and 1 at 3.51 Å)", "Te1": "1 Ge at 2.71 Å and 2 Bi at 3.08 Å", "Te2": "2 Ge at 2.77 Å (95° apart) and 1 Bi at 3.16 Å", "Te3": "3 Ge (2 at 3.08 and 1 at 3.51 Å) and 3 Bi (1 at 3.12 and 2 at 3.16 Å)"}, "lowest_mixture_of_other_formulas": [{"formula": "Bi2Te3", "space_group": "R-3m", "share_of_atoms": 0.5, "formation_energy_eV_per_atom": -0.268, "structure_is_from": "the Materials Project"}, {"formula": "GeTe", "space_group": "R-3m", "share_of_atoms": 0.4, "formation_energy_eV_per_atom": -0.069, "structure_is_from": "Alexandria"}, {"formula": "Te", "share_of_atoms": 0.1}], "energy_above_that_mixture_meV_per_atom": 57}, "notes_on_the_results": {"notes": ["DFT reaches this structure both by itself and after a learned potential has taken the relaxation's first steps. No distortion of lower symmetry was looked for, except any that an order of spins or orbitals brings, so the crystal may be unstable against one.", "The crystal's relaxation moved far from the starting structure.", "Through its 6 Te, Bi shares edges with 4 Bi and 5 Ge, and corners with 3 Ge. Through its 6 Te, Ge shares edges with 5 Bi and 4 Ge, and corners with 3 Bi.", "The strongest bonds, judged by their lengths, form layers, and the shortest contact between those is Te–Te at 3.62 Å.", "The crystal lies 84 meV per atom above another structure of this formula, one built by analogy with a form of SnGeTe₃, in space group P-31m. That structure has a formation energy of −0.189 eV per atom and 34.1 Å³ per atom, and is listed with 10 atoms in its primitive cell. On its own mesh of k-points, that structure's gap is 0.8 eV in r²SCAN+rVV10 (a full calculation, which looks between those k-points, may find it up to 1 eV narrower, or closed).", "No moments survive from a start with parallel spins."]}, "run_times": {"relaxation_and_ground_state": ["The learned potential PET-MAD, first guess at the structure, which DFT may not use (10 atoms): 15 s on 4 vCPUs (AMD EPYC).", "r²SCAN+rVV10 single point, 2 runs (10 atoms, 30 k-points, spin-polarised): 20 to 22 s each on 4 vCPUs (AMD EPYC).", "r²SCAN+rVV10 single point, 2 runs (10 atoms, 120 k-points, light settings): 8 s and 15 s (spin-polarised) on 16 vCPUs (AMD EPYC).", "r²SCAN+rVV10 relaxation, 6 runs (10 atoms): from 18 s (48 k-points, 8 steps) to 40 s (126 k-points, 14 steps) on 16 vCPUs (AMD EPYC), summing to 2.8 min.", "r²SCAN+rVV10 single point with band energies (10 atoms, 144 k-points, bands at 209 k-points): 20 s on 16 vCPUs (AMD EPYC).", "r²SCAN+rVV10 single point with density of states (10 atoms, 72 k-points, 576-point k-mesh for the density of states): 17 s on 16 vCPUs (AMD EPYC).", "r²SCAN+rVV10+SOC single point with density of states (10 atoms, 72 k-points, 576-point k-mesh for the density of states): 44 s on 16 vCPUs (AMD EPYC).", "Together these used 76 vCPU-minutes."]}}